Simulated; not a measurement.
{"formula": "Rb3Ce2YSe6", "space_group": "C2/m", "property": "band gap", "method": {"name": "HSE06, without phonons or spin–orbit coupling", "program": "dft", "known_error": "We have no test on such magnets, and in our tests on 44 magnetic insulators of 3d metals HSE06 missed the measured gap by 0.7 eV on average."}, "notes": ["Coordinates of k are in the reciprocal axes of the conventional cell.", "The remaining notes are on the crystal's structure and ground state.", "r²SCAN leaves the 4f electron of trivalent Ce at the Fermi level, which can make an insulator a metal. A partly filled 4f shell has several states in r²SCAN, and a calculation can end in one that is up to 0.1 eV per atom above the lowest.", "r²SCAN+rVV10 can choose the wrong magnetic order, or give one to a crystal that really has none."], "caution": "The crystal's structure or ground state is in some doubt; see the notes after the results.", "values": {"band_gap_eV": 2.95, "gap_type": "indirect", "valence_top_at": "Γ", "conduction_bottom_at": "zone-boundary point k = (0, 1, 0)", "least_direct_gap_eV": 3.21, "least_direct_gap_at": "zone-boundary point k = (0, 1, 0)"}, "structure": {"cell": {"a": 7.497, "b": 12.985, "c": 8.274, "beta": 107.59}, "sites": [["Rb", "2a", 0, 0, 0], ["Rb", "4g", 0, 0.3314, 0], ["Ce", "4h", 0, 0.1664, 0.5], ["Y", "2d", 0, 0.5, 0.5], ["Se", "4i", 0.2432, 0, 0.7017], ["Se", "8j", 0.229, 0.3378, 0.7009]], "relaxed_in": "r²SCAN+rVV10", "starting_structure": "a calculated one from the Alexandria database"}, "ground_state": {"method": "r²SCAN+rVV10", "program": "dft", "energy_above_hull_meV_per_atom": 3, "band_gap_eV": 1.03, "magnetic_order": "antiferromagnetic", "kind_of_order_is_decided_in_this_method": false}, "notes_on_the_results": {"notes": ["The remaining notes are on the crystal's structure and ground state.", "The magnetic order is undecided, since the lowest states are too close to rank with confidence.", "The gap depends on the order: in r²SCAN+rVV10 and on the same k-points, another state, with a net moment of 2.0 μB per formula unit, has a gap that is 0.10 eV narrower."]}, "run_times": {"this_property": ["HSE06 single point with band energies (12 atoms, 3×3×3 k-mesh, bands at 6 k-points, spin-polarised): 7.0 min on 16 vCPUs (Intel Xeon)."]}}